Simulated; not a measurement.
{"film": "amorphous In–Ga–Zn oxide (In:Ga:Zn = 1:1:4)", "defect": "one added H", "method": "Plane-wave PAW DFT in VASP 6.6.1, with the potentials In_d, Ga_d_GW, Zn, O and H, at 450 eV, in a periodic amorphous cell of about 72 metal atoms, made self-consistent at the one k-point (¼, ¼, ¼). Each run begins with a rough one in PBEsol, which in a charged cell gives a BRMIX warning, as it starts from neutral atoms. Every run is a single point at a structure that r²SCAN relaxed in our DFT code, in a cell that a learned potential had quenched. A defect's structure is a minimum from a search about one site. It needn't be the lowest there, nor its charge the stable one. The cell has one defect for about 100 O, and a uniform background cancels any charge. Its O are matched to the perfect film's by the least movement, which also names any vacant site, and a distance from the defect is from the nearest of that site and its H. r²SCAN and LAK are meta-GGAs, and HSE06 is a screened hybrid. A shift is a core electron's binding energy, as XPS sees it, less its element's mean in the perfect cell. An initial-state shift has no hole, and is that of the depth of r²SCAN's 1s level, for the metals too. A shift with the hole comes from the cost in total energy of taking an electron from one atom's O 1s, In 3d, Ga 2p or Zn 2p shell and out of the cell, while the valence electrons relax, without spin, and the atoms and the other core electrons are held. That cost less the 1s level's depth is set against its mean over eight O, or two atoms of that metal, drawn at random from the perfect cell, and the difference is added to the initial-state shift. A defect's cell is aligned with the perfect one on the levels of the half of the atoms that lie furthest from the defect. The atoms described are any hydroxyl's O, the nearest metal to any H on metal and, where electrons are trapped, the nearby metal or pair of metals whose spheres gain most s electrons in r²SCAN. Beside an H, those must also match the metals that hold the electrons in our DFT code. If that leaves no O or no metal, the most changed one is added, which is that within 4 Å whose 1s level the defect moves most, up or down. In, Ga and Zn count as bonded to O within 2.65, 2.35 and 2.5 Å, and to H within 2.45, 2.2 and 2.25, and H to O within 1.3.", "film's_making": "The film is modelled by 6 cubic, periodic and stoichiometric cells of 156 atoms, with no surface and no hydrogen of their own. A learned potential cooled each from a melt, at 10 K/ps from 1,900 to 700 K, at no pressure. 2 more of this film's cells were dropped for beginning to crystallise. r²SCAN relaxed the cells to zero pressure, though a cube keeps a shear stress of about 1 GPa, and aged them: it put a vacancy (neutral, and +2) or a proton at each O, or a hydride beside each metal atom, relaxed, undid that and relaxed again, and kept any form that was over 0.04 eV lower with no O–O or metal–metal bond. A wider search can still find lower ones. A sputtered or ALD film isn't made so, and its structure may differ.", "known_errors": "An initial-state shift can have the wrong sign beside a defect: in our first 450 or so defects, r²SCAN's hole added 0.4 to 1.0 eV at a hydroxyl, and took 0.3 to 1.0 eV from a metal with trapped electrons, 0.2 ± 0.1 from a hydride's metal and 0.1 ± 0.2 from an O beside a vacancy. Beside a charged defect that was alone, with no free carriers, the shifts would be roughly 0.2 eV higher for each positive charge and lower for each negative one, which can be 100% of them, and that isn't added. The few drawn atoms leave the zero of the shifts with a hole unsure by about 0.04 eV, or 8% of a shift of 0.5 eV. In five defects' cells, a cutoff of 600 eV or four k-points moved r²SCAN's shifts by at most 0.01 eV, or 2% of their mean size. Between gases, such shifts were within about 5% of those of PySCF with all electrons, though each metal had only two or three gases. No larger cell was tried, and no second code has repeated a film.", "lab_check": "Against hydroxyls' measured O 1s shifts in eight crystalline hydroxides and oxyhydroxides, r²SCAN's were 14% (0.16 eV) off on average, mostly too small, which passes our bar of 25%. LAK's and HSE06's were 12% off. In amorphous InGaZnO₄, ZnGa₂O₄ and ZnAl₂O₄, seven separations of O 1s from a metal's line, less the same in that metal's own oxide, were 92% (0.23 eV) off in r²SCAN, which misses that bar, though the sources themselves scatter by 0.1 to 0.3 eV. The shifts of metal–metal bonds in GaSe and InSe had the right sign and were 33% too small, but are too few for a test. No shift at a vacancy or a hydride was checked.", "series": "XPS shifts: added H atoms in amorphous In–Ga–Zn oxide (In:Ga:Zn = 1:1:4)", "cell": {"name": "cell 6, site 102", "atoms_with_no_defect": "In12 Ga12 Zn48 O84", "side_Å": 12.51, "film's_density_g/cm³": 5.7}, "charge": "+1", "hydrogen_is": "a hydroxyl", "atoms_within_4_Å_of_the_defect_or_described_below,_by_their_numbers_in_this_cell,_xyz_in_Å": "H 156: 0.00 0.00 0.00; O 114: -0.62 0.64 0.47; O 92: 0.79 -1.29 -0.74; Zn 39: -2.35 -0.03 -0.27; Ga 21: -0.54 0.15 2.33; Zn 24: 1.87 -1.59 0.77; O 132: 1.46 0.10 2.12; O 123: 0.82 1.09 -2.25; In 11: -0.56 2.41 -1.08; Ga 22: 1.58 -0.61 -2.27; O 80: -1.91 1.00 -2.02; Zn 71: -0.47 -2.84 -0.72; O 102: -2.21 -1.93 -0.54; O 84: 2.94 1.57 -0.02; O 143: -0.39 -1.55 3.04; Ga 14: 2.46 1.65 1.81; O 135: -2.55 -0.14 2.50; Zn 54: -0.92 0.15 -3.60; O 99: -0.53 3.77 0.55; Zn 36: 3.86 -0.10 -0.43", "about_this_form": ["The film doesn't go back once this defect is undone, so its changes include a lasting rearrangement."], "atoms": [{"line": "O 1s of atom 114", "is": "a hydroxyl's O", "neighbours_(and_how_many_O_each_metal_has)": "Ga at 1.92 Å (5 O), Zn at 2.00 Å (4 O), In at 2.35 Å (6 O); H at 1.008 Å", "from_the_defect_Å": 1.01, "in_the_perfect_film": "Ga at 1.82 Å (5 O), Zn at 1.91 Å (4 O), In at 2.10 Å (6 O)", "moved_from_there_Å": 0.36, "initial-state_shift_in_r²SCAN_eV": 1.56, "of_which_the_change_from_the_perfect_film_eV": 1.69, "shift_with_the_hole_eV": {"r²SCAN": 2.12, "LAK": 2.27, "HSE06": 2.17}}, {"line": "Zn 2p of atom 39", "is": "the most changed metal within 4 Å", "neighbours": "O at 1.92, 1.93, 2.00 and 2.08 Å; nearest metal Zn at 2.96 Å", "from_the_defect_Å": 2.37, "in_the_perfect_film": "O at 1.91, 1.92, 1.99 and 2.09 Å; nearest metal In at 2.99 Å", "moved_from_there_Å": 0.11, "initial-state_shift_in_r²SCAN_eV": 0.55, "of_which_the_change_from_the_perfect_film_eV": 0.45, "shift_with_the_hole_eV": {"r²SCAN": 0.59, "LAK": 0.64, "HSE06": 0.62}}], "other_atoms_within_4_Å": {"columns": "the atom (and its neighbours), its distance from the defect in Å, its initial-state shift in r²SCAN, and the change in that from the perfect film, in eV", "rows": ["O 92 (GaZn2) 1.69 0.57 0.62", "Ga 21 (5 O) 2.39 0.54 0.37", "Zn 24 (4 O) 2.57 0.70 0.30", "O 132 (InGa2Zn) 2.58 0.61 0.01", "O 123 (InGa2Zn, was InGa2) 2.63 0.14 0.14", "In 11 (6 O) 2.70 0.47 0.24", "Ga 22 (4 O) 2.83 0.16 0.29", "O 80 (In2Zn2) 2.96 0.48 0.21", "Zn 71 (4 O) 2.97 0.05 0.20", "O 102 (Zn4) 2.98 0.56 0.07", "O 84 (InGaZn) 3.33 -0.17 -0.04", "O 143 (InGa2Zn) 3.44 -0.09 0.04", "Ga 14 (4 O) 3.47 -0.15 -0.10", "O 135 (Ga2Zn2) 3.58 0.11 0.20", "Zn 54 (5 O, was 4 O) 3.72 0.29 0.06", "O 99 (InGaZn, was InGaZn2) 3.85 -0.20 -0.28", "Zn 36 (4 O) 3.88 0.08 0.03"]}, "initial-state_shifts_in_r²SCAN_of_the_cell's_83_O_other_than_a_hydroxyl's": {"mean_change_from_the_perfect_film_of_the_9_within_4_Å_eV": 0.11, "greatest_eV": {"here": 0.62, "at_the_same_sites_in_the_perfect_film": 0.64}, "number_over_+0.8_eV": {"here": 0, "at_the_same_sites_in_the_perfect_film": 0}}, "rough_addition_to_the_shifts_beside_the_defect_if_it_were_alone,_with_no_background_or_free_carriers,_as_a_point_charge_in_the_film's_calculated_static_permittivity_eV": 0.22, "mean_seconds_for_one_hole_on_16_vCPUs,_with_the_last_two_starting_from_r²SCAN's_orbitals": {"the start in PBEsol": 231, "r²SCAN": 324, "LAK": 317, "HSE06": 2142}, "run_times": ["r²SCAN ground state, with core levels and field gradients, in VASP, 2 runs (156 to 157 atoms): 596 to 728 s each on 16 vCPUs (AMD EPYC, Intel Xeon).", "single points with a core hole in r²SCAN, then LAK, then HSE06, in VASP, 2 runs (157 atoms): 2,840 to 3,190 s each on 16 vCPUs (AMD EPYC, Intel Xeon).", "LAK ground state, with core levels and field gradients, in VASP (157 atoms): 651 s on 16 vCPUs (AMD EPYC).", "HSE06 ground state, with core levels and field gradients, in VASP (157 atoms): 2,676 s on 16 vCPUs (AMD EPYC)."]}